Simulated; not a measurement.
{"formula": "Pd2Ag3Au6", "space_group": "C2/m", "property": "Bader charges", "method": {"name": "r²SCAN, with Bader's analysis of the density", "program": "our DFT code", "known_error": "In our tests on over 100 crystals, our DFT code's and VASP's mean charges of an element differed by 0.01 e in the median, and by about 0.3 e at most, in perchlorates, where our DFT code's match a calculation with all the electrons."}, "notes": ["Sites are numbered by element in the order of the structure's list, and are given only where an element's atoms differ by 0.05 e or more.", "A Bader charge is not an oxidation state: in a salt it's usually smaller, and in an alloy it also counts how the atoms share the space.", "Our own script averages the atoms' charges, and gives any maximum of the density on a bond between two like atoms of a non-metal or metalloid to those atoms.", "Electrons between the atoms, as in an electride, count as an atom's unless the density has a maximum there.", "The values leave out spin–orbit coupling."], "structure": {"cell": {"a": 9.58, "b": 2.886, "c": 13.466, "beta": 89.95}, "sites": [["Pd", "4i", 0.1814, 0, 0.2715], ["Ag", "2a", 0, 0, 0], ["Ag", "4i", 0.0935, 0, 0.6356], ["Au", "4i", 0.2713, 0, 0.9069], ["Au", "4i", 0.3637, 0, 0.5498], ["Au", "4i", 0.4569, 0, 0.1852]], "relaxed_in": "r²SCAN", "starting_structure": "a calculated one from the Alexandria database"}, "values": {"mean_charges_e": {"Pd": 0.0, "Ag": 0.25, "Au": -0.13}, "charges_of_unlike_sites_e": {"Au1": -0.1, "Au2": -0.15, "Au3": -0.13}, "mean_basin_volumes_Å3": {"Pd": 15.8, "Ag": 15.3, "Au": 18.1}}, "ground_state": {"method": "r²SCAN", "program": "our DFT code", "energy_above_hull_meV_per_atom": 9, "magnetic_order": "none"}, "run_times": {"this_property": ["Our DFT code, r²SCAN single point with Bader charges (11 atoms, 576 k-points): 35 s on 16 vCPUs (Intel Xeon)."]}}